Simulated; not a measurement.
{"formula": "C10H12N2O4Zn", "space_group": "P2/c", "property": "relaxed structure and formation energy", "method": {"name": "r²SCAN+rVV10", "program": "dft", "known_error": "On molecular and organic crystals with hydrogen in our tests, none with a Hubbard U, it put 14 formation energies 0.1 eV per atom below their measured enthalpies, and made volumes 5% too small, on average. Its competing phases and elements may have used one too. Put on one zero, their energies agreed within 0.13 meV per atom in nine of ten, but about one magnetic run in fifty ended in another state."}, "notes": ["The hull is built from a list of measured and predicted phases of these elements, in the same method. Most of those were relaxed by a learned potential and then loosely by DFT, which in a few left the potential's cell as it was.", "The formation energy leaves out zero-point energy, which matters with so much hydrogen, and in our tests those of compounds rich in N–H bonds lay 0.06 to 0.19 eV per atom below their measured enthalpies.", "An organic compound can lie far above the hull and still keep, since its bonds change only over high barriers.", "The groups are judged by their atoms' distances, and leave out bonds to metals.", "A label such as H1 counts that element's sites, in the structure's order.", "The formation energy is relative to N₂ molecules, H₂ molecules, hcp Zn, graphite and O₂ molecules.", "Our list of phases has no other structure of this formula, so none was compared.", "The gap in r²SCAN+rVV10 is typically 20 to 30% too narrow, by our tests."], "structure": {"cell": {"a": 5.545, "b": 7.085, "c": 13.309, "beta": 105.16}, "sites": [["N", "4g", 0.1934, 0.0754, 0.3421], ["H", "4g", 0.1329, 0.0832, 0.408], ["H", "4g", 0.1735, 0.3777, 0.3307], ["H", "4g", 0.1654, 0.394, 0.0783], ["H", "4g", 0.2583, 0.2571, 0.2291], ["H", "4g", 0.3818, 0.0514, 0.3649], ["H", "4g", 0.3541, 0.1696, 0.9788], ["Zn", "2e", 0, 0.8673, 0.25], ["C", "4g", 0.1359, 0.2522, 0.2813], ["C", "4g", 0.2804, 0.239, 0.6182], ["C", "4g", 0.313, 0.4391, 0.0443], ["C", "4g", 0.3958, 0.3744, 0.5581], ["C", "4g", 0.4164, 0.3147, 0.9868], ["O", "4g", 0.1692, 0.3128, 0.6815], ["O", "4g", 0.2932, 0.0654, 0.6034]], "relaxed_in": "r²SCAN+rVV10", "before_relaxation": {"source": "a measured one from the Crystallography Open Database", "space_group": "P2/c", "cell": {"a": 5.651, "b": 7.25, "c": 13.362, "beta": 104.1}, "sites": [["N", "4g", 0.1903, 0.0668, 0.34], ["H", "4g", 0.139, 0.076, 0.395], ["H", "4g", 0.1676, 0.3486, 0.3262], ["H", "4g", 0.1912, 0.4021, 0.0765], ["H", "4g", 0.2384, 0.2506, 0.2298], ["H", "4g", 0.342, 0.048, 0.355], ["H", "4g", 0.3631, 0.1943, 0.9817], ["Zn", "2e", 0, 0.8623, 0.25], ["C", "4g", 0.1338, 0.241, 0.2792], ["C", "4g", 0.2811, 0.2397, 0.6166], ["C", "4g", 0.3166, 0.4421, 0.0454], ["C", "4g", 0.396, 0.3746, 0.5568], ["C", "4g", 0.4191, 0.3183, 0.9891], ["O", "4g", 0.1669, 0.3105, 0.6792], ["O", "4g", 0.2967, 0.0707, 0.6017]]}}, "values": {"formation_energy_eV_per_atom": -0.429, "energy_above_hull_meV_per_atom": 122, "cohesive_energy_eV_per_atom": 4.84, "band_gap_eV": 3.68, "gap_is_direct": false, "least_direct_gap_eV": 3.71, "density_g_per_cm3": 1.91, "volume_Å3_per_atom": 8.7, "magnetic_order": "none", "covalent_groups_of_non_metals_per_formula_unit": {"C2H8N2": 1, "C8H4O4": 1}, "dimensions_of_bonding": 1, "is_polar": false, "nearest_neighbours_Å": {"N–H": 1.02, "H–C": 1.08, "C–O": 1.25, "C–C": 1.38, "Zn–O": 1.95}, "neighbours": {"N": "2 H at 1.02 Å (107° apart), 1 C at 1.48 Å and 1 Zn at 2.03 Å (C–N–Zn 106°)", "H1": "1 N at 1.02 Å, facing 1 O at 2.52 Å (N–H···O 141°)", "H2, H3, H4 and H6": "1 C at 1.08 to 1.09 Å", "H5": "1 N at 1.02 Å, facing 1 O at 1.93 Å (N–H···O 164°)", "Zn": "2 O at 1.95 Å and 2 N at 2.03 Å [ZnO₂N₂, with angles of 87, 98, 116 and 121°]", "C1": "2 H at 1.09 Å (108° apart), 1 N at 1.48 Å and 1 C at 1.52 Å (N–C–C 110°)", "C2": "2 O at 1.25 and 1.28 Å (124° apart) and 1 C at 1.50 Å", "C3 and C5": "1 H at 1.08 Å and 2 C at 1.38 to 1.40 Å (C–C–C 120°)", "C4": "3 C (2 at 1.40 and 1 at 1.50 Å)", "O1": "1 C at 1.28 Å and 1 Zn at 1.95 Å (C–O–Zn 115°)", "O2": "1 C at 1.25 Å"}, "lowest_mixture_of_other_formulas": [{"formula": "NH3·H2O", "space_group": "Pbca", "share_of_atoms": 0.483, "formation_energy_eV_per_atom": -0.675}, {"formula": "C", "share_of_atoms": 0.345}, {"formula": "H2O", "space_group": "R-3", "share_of_atoms": 0.103, "formation_energy_eV_per_atom": -1.067, "structure_is_from": "the Materials Project"}, {"formula": "ZnO", "space_group": "P6_3mc", "share_of_atoms": 0.069, "formation_energy_eV_per_atom": -1.665, "structure_is_from": "the Materials Project"}], "energy_above_that_mixture_meV_per_atom": 122}, "measured": ["Measured at 100 K: a = 5.651 Å, b = 7.250 Å, c = 13.362 Å and β = 104.10° (Guilera and Steed, Chemical Communications, 1999; COD 7115214). The relaxed volume is 5.0% smaller. In the measured cell, the relaxed fractional coordinates put every atom but H within 0.09 Å of its measured place, and every H within 0.24 Å. A measured place of H is often rough, above all where it was found with X-rays, which hardly see H and put it too near the atom that it is bonded to."], "notes_on_the_results": {"notes": ["DFT reaches this structure both by itself and after a learned potential has taken the relaxation's first steps. No distortion of lower symmetry was looked for, except any that an order of spins or orbitals brings, so the crystal may be unstable against one.", "The strongest bonds, judged by their lengths, form chains, and the shortest contact between those is H–O at 1.93 Å. Between atoms other than H it is N–O at 2.92 Å.", "No moments survive from a start with parallel spins.", "The band gap is indirect, from the zone-boundary point k = (0.5, 0.5, 0) to a point near k = (0.17, 0, 0.08). The least direct gap lies at Γ. Here k is in the reciprocal axes of the conventional cell."]}, "run_times": {"relaxation_and_ground_state": ["The learned potential PET-MAD, first guess at the structure, which DFT may not use (58 atoms): 43 s on 4 vCPUs (AMD EPYC).", "r²SCAN+rVV10 single point, 2 runs (58 atoms, 24 k-points, spin-polarised): 13 to 15 s each on 16 vCPUs (AMD EPYC).", "r²SCAN+rVV10 relaxation, 5 runs (58 atoms): from 11 s (24 k-points, 2 steps) to 35 s (24 k-points, 15 steps) on 16 vCPUs (AMD EPYC), summing to 1.8 min.", "r²SCAN+rVV10 single point with band energies, 2 runs (58 atoms, 24 k-points): 13 s (bands at 36 k-points) and 19 s (bands at 61 k-points) on 16 vCPUs (AMD EPYC).", "Together these used 48 vCPU-minutes."]}}